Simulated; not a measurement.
{"formula": "ScHfIr4Si2", "space_group": "Amm2", "property": "orbital make-up of the electronic states", "method": {"name": "r²SCAN, with Löwdin's projections of the states", "program": "our DFT code", "known_error": "In our tests on 61 crystals, our DFT code and VASP agreed within 0.05 eV on a centre and 1 point on a share nine times in ten, but another choice of orbitals often changes a share by 10 to 60% of itself, and typically moves a centre by 0.1 eV, or by 0.3 for an early metal's d and 0.7 for a metal's p."}, "notes": ["Our DFT code projects the states on free atoms' orbitals, made orthogonal by Löwdin's method, and our own script averages over energy, so counts and shares are approximate.", "A shell's centre is the mean energy of the middle 80% of its filled states, over all its element's atoms, and its marks are the means around their 10% and 90% points. Its count includes its share of the bonds, so a formally empty shell has one too.", "Energies are from the Fermi level, and states are counted down to −12 eV, or −17 for Sc 3d, Hf 5d and Si 3p. A shell may have gaps between its marks, so its centre is a mean and needn't be a level. Weight in a distant band can pull a mark far out, and the centre too.", "Densities of states are of both spins, and are converged to about 5%, except beside narrow peaks and in dips. Those at the Fermi level are averaged over about 0.1 eV, so beside a steep edge they take in its tail.", "The rest of the states lies in shells that aren't named, such as most elements' outer s, or in no orbital, as between the atoms. Most metals' empty p shells aren't projected on, so their neighbours' counts and shares take in part of that weight.", "The d shell of Sc is wide enough to take in part of the neighbours' states, so its weight in the filled states and at the Fermi level can be too high.", "These states are calculated without spin–orbit coupling, which would split Hf 5d and Ir 5d."], "structure": {"cell": {"a": 6.907, "b": 3.675, "c": 9.637}, "sites": [["Sc", "2a", 0, 0, 0], ["Hf", "2b", 0.5, 0, 0.1133], ["Ir", "4c", 0.2046, 0, 0.6942], ["Ir", "4c", 0.2975, 0, 0.4177], ["Si", "2a", 0, 0, 0.2828], ["Si", "2b", 0.5, 0, 0.8324]], "relaxed_in": "r²SCAN", "starting_structure": "a calculated one from the Open Quantum Materials Database"}, "values": {"filled_shells": {"Sc 3d": {"electrons_per_atom": 1.9, "centre_eV": -2.33, "lower_mark_eV": -6.2, "upper_mark_eV": -0.4}, "Hf 5d": {"electrons_per_atom": 3.1, "centre_eV": -2.95, "lower_mark_eV": -6.9, "upper_mark_eV": -0.5}, "Ir 5d": {"electrons_per_atom": 8.0, "centre_eV": -3.19, "lower_mark_eV": -5.7, "upper_mark_eV": -0.8}, "Si 3p": {"electrons_per_atom": 2.8, "centre_eV": -4.86, "lower_mark_eV": -7.1, "upper_mark_eV": -1.3}}, "states_at_the_fermi_level_per_eV_per_atom": 0.54, "mean_states_per_eV_per_atom_in_ranges_from_the_fermi_level": {"−1.5 to 0 eV": 0.8, "−0.3 to 0 eV": 0.62, "0 to 0.3 eV": 0.61, "0 to 1.5 eV": 0.35}, "shares_at_the_fermi_level_percent": {"Ir 5d": 59, "Hf 5d": 12, "Sc 3d": 10, "Si 3p": 9, "the rest": 10}, "states_at_the_fermi_level_per_eV_per_atom_of_its_element": {"Sc 3d": 0.45, "Hf 5d": 0.51, "Ir 5d": 0.64, "Si 3p": 0.19}}, "ground_state": {"method": "r²SCAN", "program": "our DFT code", "energy_above_hull_meV_per_atom": 85, "magnetic_order": "none"}, "notes_on_the_results": {"notes": ["Within 1.5 eV of the Fermi level the density of states, per eV and atom and averaged over about 0.1 eV, is highest (1.01) at −0.75 eV. Within 1.5 eV of the Fermi level it is lowest (0.21) at +1.15 eV."]}, "run_times": {"this_property": ["Our DFT code, r²SCAN single point with density of states (8 atoms, 500 k-points, 3,610-point k-mesh for the density of states): 54 s on 16 vCPUs (AMD EPYC)."]}}